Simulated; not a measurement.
{"formula": "Ti3NiRh2Ga3", "space_group": "P-62m", "property": "electric field gradients and quadrupole couplings", "method": {"name": "r²SCAN", "program": "our DFT code", "known_error": "In our tests on 74 crystals, 83 quadrupole couplings of various elements lay typically 10% from the measured ones, and within 25% four times in five, though small ones can be far off."}, "notes": ["The gradients are for atoms at rest. Vzz is the tensor's principal value of largest size. A coupling is the size of eQVzz/h, for the isotope's tabulated quadrupole moment Q (Stone, IAEA, INDC(NDS)-0833, 2021).", "The gradient at Ni is less sure than the known error says. In our repeats of gradients over 0.3 × 10²¹ V/m² that passed our other checks, our DFT code's and VASP's sizes differed by over a quarter at 17 of 48 sites of Ni and 12 of 44 of Ir, against 4% of all others."], "caution": "Some of these results are doubtful; see the notes after them.", "values": {"sites": {"Ti": {"Vzz_1e21_V_per_m2": 1.93, "asymmetry": 0.58, "isotope": "49Ti", "quadrupole_coupling_size_MHz": 11.5, "highest_NQR_line_MHz": 2.38}, "Ni": {"Vzz_1e21_V_per_m2": 1.76, "asymmetry": 0.0, "isotope": "61Ni", "quadrupole_coupling_size_MHz": 6.91, "highest_NQR_line_MHz": 3.46}, "Rh": {"Vzz_1e21_V_per_m2": 11.5, "asymmetry": 0.0}, "Ga": {"Vzz_1e21_V_per_m2": 5.55, "asymmetry": 0.34, "Vzz_axis": "along c", "isotope": "69Ga", "quadrupole_coupling_size_MHz": 22.9, "highest_NQR_line_MHz": 11.7}}}, "structure": {"cell": {"a": 7.059, "c": 3.012}, "sites": [["Ti", "3f", 0.3852, 0, 0], ["Ni", "1a", 0, 0, 0], ["Rh", "2d", "1/3", "2/3", 0.5], ["Ga", "3g", 0.7295, 0, 0.5]], "relaxed_in": "r²SCAN", "starting_structure": "a calculated one from the Open Quantum Materials Database"}, "ground_state": {"method": "r²SCAN", "program": "our DFT code", "energy_above_hull_meV_per_atom": 0, "magnetic_order": "none"}, "notes_on_the_results": {"notes": ["By Löwdin's projections, Ga's p orbital along the axis of Vzz holds 0.78 electrons, and the two across it 0.92 each on average. These counts move charge from anions to cations, so they compare only between sites with like neighbours, and to about 0.03 electron. In our tests an imbalance of under 0.2 electron followed the gradient poorly.", "At Ti, Ni and Rh, a coarser mesh of k-points may change the gradient by up to a quarter, or by 0.04 × 10²¹ V/m² where it is small."]}, "run_times": {"this_property": ["Our DFT code, r²SCAN single point with electric field gradients (9 atoms, 3,888 k-points): 25 s on 16 vCPUs (AMD EPYC).", "Our DFT code, r²SCAN single point with electric field gradients (9 atoms, 1,701 k-points): 44 s on 4 vCPUs (AMD EPYC).", "Our DFT code, r²SCAN single point (9 atoms, 784 k-points): 34 s on 4 vCPUs (AMD EPYC).", "Together these used 12 vCPU-minutes."]}}